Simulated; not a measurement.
{"formula": "Hf3Si2", "space_group": "P4/mbm", "property": "relaxed structure and ground state", "method": {"name": "BLYP", "program": "dft", "in_general": "The crystal is relaxed with density functional theory in a plane-wave PAW code, using BLYP, a GGA functional, with spin. DFT starts from a learned potential's guess (PET-MAD or PET-OMat) where that lies near the starting structure, and from the starting structure too where the guess goes far. A few collinear magnetic orders are tried wherever a moment survives, and the relaxation keeps the starting symmetry unless such an order lowers it. All this is at 0 K, for perfectly ordered crystals, without zero-point energy, spin–orbit coupling, a Hubbard U or long-range dispersion forces."}, "structure": {"cell": {"a": 7.091, "c": 3.733}, "sites": [["Hf", "2a", 0, 0, 0], ["Hf", "4h", 0.1738, 0.6738, 0.5], ["Si", "4g", 0.3758, 0.8758, 0]], "relaxed_in": "BLYP", "starting_structure": "a calculated one from the Materials Project", "before_relaxation": {"space_group": "P4/mbm", "cell": {"a": 6.99, "c": 3.663}, "sites": [["Hf", "2a", 0, 0, 0], ["Hf", "4h", 0.1732, 0.6732, 0.5], ["Si", "4g", 0.3764, 0.8764, 0]]}}, "values": {"volume_Å3_per_atom": 18.77, "density_g_per_cm3": 10.47, "formation_energy_eV_per_atom": -0.596, "band_gap_eV": 0.0, "magnetic_order": "none"}, "notes_on_the_results": {"notes": ["Relaxed Hf₃Si₂: space group P4/mbm, 10 atoms in the primitive cell, 18.77 Å³ per atom, 10.47 g/cm³", "Neighbours: Hf1 has 4 Si at 2.81 Å and 10 Hf (8 at 3.22 and 2 at 3.73 Å). Hf2 has 6 Si (2 at 2.75 and 4 at 2.84 Å) and 11 Hf at 3.22 to 3.73 Å. Si has 1 Si at 2.49 Å and 8 Hf (2 at 2.75, 2 at 2.81 and 4 at 2.84 Å).", "Formation energy: −0.596 eV per atom, from hcp Hf (space group P6_3/mmc) and Si (space group Fd-3m).", "Magnetism: no moments. No lower state came from starting with parallel or opposed spins.", "Band gap (BLYP): none, so it is a metal. The density of states at the Fermi level, averaged over about 0.1 eV, is 0.74 per eV per atom."]}, "run_times": {"this_calculation": ["BLYP single point, 13 runs: from 7 s (10 atoms, 192 k-points, light settings) to 33 s (20 atoms, 96 k-points, spin-polarised, light settings) on 4 vCPUs (AMD EPYC), summing to 3.8 min.", "BLYP relaxation (10 atoms, 216 k-points, 6 steps): 16 s on 4 vCPUs (AMD EPYC).", "BLYP single point with band energies (10 atoms, 224 k-points, bands at 138 k-points): 34 s on 4 vCPUs (AMD EPYC).", "Together these used 18 vCPU-minutes."]}}